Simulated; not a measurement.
{"formula": "VAs", "space_group": "I4_1md", "property": "Bader charges", "method": {"name": "r²SCAN, with Bader's analysis of the density", "program": "our DFT code", "known_error": "In our tests on over 100 crystals, our DFT code's and VASP's mean charges of an element differed by 0.01 e in the median, and by about 0.3 e at most, in perchlorates, where our DFT code's match a calculation with all the electrons."}, "notes": ["A Bader charge is not an oxidation state: in a salt it's usually smaller, and in an alloy it also counts how the atoms share the space.", "Our own script averages the atoms' charges, and gives any maximum of the density on a bond between two like atoms of a non-metal or metalloid to those atoms.", "Electrons between the atoms, as in an electride, count as an atom's unless the density has a maximum there."], "caution": "The crystal's structure or ground state is in some doubt; see the notes after the results.", "values": {"mean_charges_e": {"V": 1.06, "As": -1.06}, "mean_basin_volumes_Å3": {"V": 10.8, "As": 19.6}}, "structure": {"cell": {"a": 3.294, "c": 11.213}, "sites": [["V", "4a", 0, 0, 0], ["As", "4a", 0, 0, 0.4174]], "relaxed_in": "r²SCAN", "starting_structure": "a calculated one from the Alexandria database"}, "ground_state": {"method": "r²SCAN", "program": "our DFT code", "energy_above_hull_meV_per_atom": 121, "magnetic_order": "antiferromagnetic"}, "notes_on_the_results": {"notes": ["The remaining notes are on the crystal's structure and ground state.", "The crystal lies 121 meV per atom above another structure of this formula, one from the Materials Project in space group Cmcm.", "DFT often gives a metal weak moments that the real one lacks, so this one's may not be real.", "The ground state's bands, in r²SCAN, touch or overlap only slightly, and that functional can close a real gap."]}, "run_times": {"this_property": ["Our DFT code, r²SCAN single point with Bader charges (4 atoms, 3,456 k-points, spin-polarised): 76 s on 16 vCPUs (AMD EPYC)."]}}